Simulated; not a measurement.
{"formula": "C12H7NO3", "space_group": "P-1", "property": "refractive index and optical absorption", "method": {"name": "r²SCAN+rVV10 by independent particles, moved to HSE06's gap, without excitons, local fields, phonons or spin–orbit coupling", "program": "dft", "known_error": "In our tests on three crystals of molecules or rare-gas atoms the refractive index was 6 to 9% too high, partly because their relaxed cells are denser than the measured ones."}, "notes": ["Local fields, which are strong in a molecule or a molecular ion, would lower the index most along its bonds, and can halve the birefringence, though they hardly changed a carbonate's.", "The onsets rest on HSE06's gap, which is too narrow in such crystals, and leave out excitons, which lower a real edge and so take back much of that error, or reverse it. In our two tests, that gap lay 0.3 and 0.4 eV above the measured edge of absorption.", "Coordinates of k are in the reciprocal axes of the conventional cell.", "The remaining notes are on the crystal's structure and ground state.", "In a crystal of molecules, the gap in r²SCAN+rVV10 was typically 35 to 45% narrower than by G₀W₀ in our tests."], "structure": {"cell": {"a": 6.782, "b": 6.851, "c": 10.42, "alpha": 75.25, "beta": 85.83, "gamma": 69.08}, "sites": [["C", "2i", 0.0055, 0.1876, 0.3176], ["C", "2i", 0.0122, 0.6951, 0.2668], ["C", "2i", 0.0221, 0.2084, 0.1823], ["C", "2i", 0.0651, 0.7322, 0.0335], ["C", "2i", 0.1471, 0.6914, 0.1606], ["C", "2i", 0.15, 0.7417, 0.9025], ["C", "2i", 0.1524, 0.2215, 0.9831], ["C", "2i", 0.1956, 0.7829, 0.6314], ["C", "2i", 0.2023, 0.2586, 0.7551], ["C", "2i", 0.2916, 0.2139, 0.8802], ["C", "2i", 0.35, 0.7139, 0.8487], ["C", "2i", 0.3706, 0.7351, 0.7129], ["H", "2i", 0.0705, 0.6604, 0.367], ["H", "2i", 0.1411, 0.1517, 0.3797], ["H", "2i", 0.2196, 0.796, 0.526], ["H", "2i", 0.3129, 0.6567, 0.1778], ["H", "2i", 0.4592, 0.174, 0.8932], ["H", "2i", 0.4859, 0.6782, 0.9109], ["H", "2i", 0.4767, 0.2853, 0.3323], ["O", "2i", 0.2067, 0.1846, 0.1134], ["O", "2i", 0.2624, 0.2994, 0.5311], ["O", "2i", 0.4706, 0.7841, 0.3379], ["N", "2i", 0.3407, 0.2576, 0.642]], "relaxed_in": "r²SCAN+rVV10", "starting_structure": "a measured one from the Crystallography Open Database"}, "values": {"refractive_index_at_long_wavelengths": 1.95, "electronic_permittivity": 3.91, "refractive_index_at_589_nm": 2.08, "refractive_index_at_589_nm_by_polarisation": {"at 13° from b": 1.54, "at 27° from a": 2.09, "at 29° from c": 2.63}, "birefringence_at_long_wavelengths": 0.818, "birefringence_at_589_nm": 1.092, "abbe_number": 7.1, "onset_of_direct_absorption_at_1_per_μm_eV": 2.97, "onset_above_band_gap_eV": 0.1, "onset_of_direct_absorption_at_10_per_μm_eV": 3.13, "direct_absorption_at_589_nm_per_μm": 0, "efficiency_of_an_ideal_solar_cell_0.5_μm_thick_by_direct_absorption_percent": 4.8}, "ground_state": {"method": "r²SCAN+rVV10", "program": "dft", "energy_above_hull_meV_per_atom": 370, "magnetic_order": "none"}, "notes_on_the_results": {"notes": ["Every transition is moved up by 0.74 eV, which makes the least direct gap 2.95 eV, as in HSE06. The band gap in HSE06 is 2.87 eV, and without phonons nothing is absorbed between the two.", "The transition across r²SCAN+rVV10's least direct gap, at a point near k = (0.25, −0.06, 0.14), is weak: its Kane energy 2|p|²/m is 0.04 eV, as a mean over polarisations. The first transition at that point whose mean Kane energy is 1 eV or more lies 0.41 eV higher.", "Some polarisation reaches 1 per μm at 2.95 eV, and at 3.19 eV all of them do, a spread of 0.24 eV. The first polarisation lies at 19° from c and the last nearly perpendicular to the ac plane, 84° apart.", "Up to 10 eV, the mean ε₂, smoothed by 0.1 eV, has peaks of 7.5 at 3.4 eV, 5.7 at 5.4 eV, 4.5 at 5.9 eV and 2.2 at 7.6 eV.", "The mean indices, the absorption, its onsets and the efficiency are from n and k averaged over the three principal polarisations, whose permittivities are the eigenvalues of the complex tensor. The electronic permittivity is the mean of those eigenvalues in the static limit, and so needn't be the mean index squared.", "Sunlight (AM1.5G) offers 2.6 mA/cm² above the band gap of 2.87 eV, of which a film 500 nm thick on a mirror, with no reflection at its front, absorbs 2.0 by direct transitions. With only the radiative loss of a perfect absorber with that gap, a film's efficiency would be 4.8%.", "The remaining notes are on the crystal's structure and ground state.", "Its volume ends 7% smaller than in the measured structure from which it began. The calculation leaves out thermal and zero-point expansion."]}, "run_times": {"this_property": ["HSE06 single point with band energies (46 atoms, 24 k-points, bands at 6 k-points): 23 s on 32 vCPUs (AMD EPYC).", "r²SCAN+rVV10 single point with independent-particle optics (46 atoms, 40 k-points, 187 bands, k·p interpolation between the k-points): 31 s on 16 vCPUs (AMD EPYC).", "r²SCAN+rVV10 single point with independent-particle optics (46 atoms, 40 k-points, 1 k-point for the optics, 60 empty bands): 29 s on 16 vCPUs (Intel Xeon).", "Together these used 28 vCPU-minutes."]}}